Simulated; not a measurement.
{"formula": "Mn5Pd4Au", "space_group": "P4/mmm", "property": "electric field gradients and quadrupole couplings", "method": {"name": "r²SCAN", "program": "dft", "known_error": "In our tests on 74 crystals, none a known magnet or with a U, 83 quadrupole couplings lay typically 10% from the measured ones, but small ones can be far off, and in four salts with nearly degenerate d orbitals Fe's Mössbauer splittings were mostly 1.6 to 3 times too large."}, "notes": ["Spin–orbit coupling is left out, which can move the gradients at and beside Au. In our tests it moved some heavy elements' by next to nothing, and Bi's in Bi₂Se₃ by over half.", "The gradients are those of the magnetic state, whose order, uneven filling of the orbitals or slight distortion can give a site a gradient or an asymmetry that the structure's symmetry forbids.", "The remaining notes are on the crystal's structure and ground state.", "r²SCAN can give a metal moments that are too large, or that the real one lacks, and can choose the wrong order.", "r²SCAN's large moments on Mn made several metals' volumes over 5% too large in our tests."], "caution": "Some of these results are doubtful; see the notes after them.", "structure": {"cell": {"a": 2.865, "c": 18.323}, "sites": [["Mn", "1a", 0, 0, 0], ["Mn", "2g", 0, 0, 0.1961], ["Mn", "2g", 0, 0, 0.3927], ["Pd", "2h", 0.5, 0.5, 0.0981], ["Pd", "2h", 0.5, 0.5, 0.2943], ["Au", "1d", 0.5, 0.5, 0.5]], "relaxed_in": "r²SCAN", "starting_structure": "a calculated one from the Alexandria database"}, "values": {"sites": null}, "ground_state": {"method": "r²SCAN", "program": "dft", "energy_above_hull_meV_per_atom": 13, "magnetic_order": "antiferromagnetic"}, "notes_on_the_results": {"notes": ["The gradients are for atoms at rest. Vzz is the tensor's principal value of largest size, in 10²¹ V/m², and η its asymmetry. C_Q is the size of eQVzz/h, for ¹⁹⁷Au, which has spin 3/2 and Q = +547 mb (Stone, IAEA, INDC(NDS)-0833, 2021). A site's number counts its element's sites in the structure's order. None is given as a value, since a gradient at Au didn't settle.", "The gradient at Au didn't settle, since its Vzz of about −0.25 changes by 0.07 on a coarser mesh of k-points.", "Vzz at other sites: Mn1 −1.56, Mn2 −1.55, Mn3 −1.17, Pd1 +4.66, Pd2 +4.29.", "At another element's site that isn't called unsure, a coarser mesh of k-points may change the gradient by up to a quarter, or by 0.04 × 10²¹ V/m² where it is small.", "The remaining notes are on the crystal's structure and ground state.", "The crystal's relaxation moved far from the starting structure."]}, "run_times": {"this_property": ["r²SCAN single point with electric field gradients, 2 runs (20 atoms, spin-polarised, 800 eV cutoff): 49 s (288 k-points) and 1.8 min (648 k-points) on 16 vCPUs (AMD EPYC)."]}}